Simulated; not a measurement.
{"formula": "Ge5F12", "space_group": "P2_1/c", "property": "effective masses", "method": {"name": "r²SCAN+rVV10 without spin–orbit coupling or phonons, as the bare bands' conductivity masses, averaged over each edge's carriers at 300 K", "program": "The DFT code and BoltzTraP2 26.3.1", "known_error": "We have no test on bands as narrow as its holes', whose masses depend strongly on the functional, and whose real carriers often hop as small polarons, while in our tests the electrons' masses of 12 semiconductors were 8% off HSE06's."}, "notes": ["A carrier's mass is the harmonic mean over directions.", "The distance to the next band is the least at one k-point, among the states within 0.1 eV of the edge.", "Coordinates of k are in the reciprocal axes of the conventional cell.", "The remaining notes are on the crystal's structure and ground state.", "The gap of a halide in r²SCAN+rVV10 is typically 25 to 35% too narrow, by our tests."], "caution": "The crystal's structure or ground state is in some doubt; see the notes after the results.", "values": {"electron_mass_mₑ": 1.9, "electron_masses_by_direction_mₑ": {"along b": 1.4, "normal to the ab plane": 1.5, "along a": 4.5}, "electron_density_of_states_mass_mₑ": 4.5, "effective_density_of_conduction_states_at_300_K_per_cm3": 2.4e+20, "conduction_bottom_at": "near k = (0.2, 0.41, −0.51)", "distance_to_the_next_conduction_band_eV": 0.0, "hole_mass_mₑ": 4.2, "hole_masses_by_direction_mₑ": {"at 12° from [10−1]": 2.4, "at 17° from [101]": 4.0, "along b": 24}, "hole_density_of_states_mass_mₑ": 7.6, "effective_density_of_valence_states_at_300_K_per_cm3": 5.3e+20, "valence_top_at": "near k = (0.41, 0, −0.51)", "distance_to_the_next_valence_band_eV": 0.0}, "structure": {"cell": {"a": 8.325, "b": 7.559, "c": 7.678, "beta": 93.79}, "sites": [["Ge", "2a", 0, 0, 0], ["Ge", "4e", 0.2014, 0.0624, 0.62], ["Ge", "4e", 0.3981, 0.6368, 0.6718], ["F", "4e", 0.0471, 0.1343, 0.1836], ["F", "4e", 0.1394, 0.6661, 0.5887], ["F", "4e", 0.1654, 0.1035, 0.8895], ["F", "4e", 0.3347, 0.5617, 0.8809], ["F", "4e", 0.3482, 0.6204, 0.2339], ["F", "4e", 0.3744, 0.2113, 0.6608]], "relaxed_in": "r²SCAN+rVV10", "starting_structure": "a measured one from the Crystallography Open Database"}, "ground_state": {"method": "r²SCAN+rVV10", "program": "dft", "energy_above_hull_meV_per_atom": 6, "magnetic_order": "none"}, "notes_on_the_results": {"notes": ["The remaining notes are on the crystal's structure and ground state.", "Its volume ends 6% smaller than in the measured structure from which it began, which is beyond the usual error."]}, "run_times": {"this_property": ["r²SCAN+rVV10 single point with band energies, 7 runs (34 atoms, 3×3×3 k-mesh): from 9 s (bands at 2 k-points) to 48 s (bands at 320 k-points) on 16 vCPUs (AMD EPYC), summing to 4.2 min.", "BoltzTraP2, band interpolation and Boltzmann transport (34 atoms, 8 bands, 689 irreducible k-points): 26 s on 4 vCPUs (AMD EPYC).", "Together these used 69 vCPU-minutes."]}}